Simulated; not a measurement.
{"formula": "Zr2(PO4)3", "space_group": "R-3c", "property": "magnetic ground state among collinear orders", "method": {"name": "r²SCAN", "program": "dft", "known_error": "On oxides and halides that come out as metals without a U in our tests, it told rightly whether a magnet has a net moment or is an antiferromagnet in 25 of 44, and gave moments to 32 of 38 that have no magnetic order. Its competing phases and elements may have used any of our builds. Put on one zero, their energies agreed within 0.13 meV per atom in nine of ten, but about one magnetic run in fifty ended in another state."}, "notes": ["The moments are spins alone, and a site's is that within a sphere whose radius is about 0.4 of its atom's shortest bond.", "A label such as O1 counts that element's sites, in the structure's order.", "r²SCAN can give a metal moments that are too large, or that the real one lacks, and can choose the wrong order."], "caution": "Some of these results are doubtful; see the notes after them.", "values": {"magnetic_order": "ferromagnetic", "kind_of_order_is_decided_in_this_method": false, "net_moment_μB_per_formula_unit": 1.0, "magnetisation_T": 0.044, "site_moments_μB": {"O1": 0.08, "O2": 0.06}, "spin_polarisation_at_fermi_level_percent": -96, "whole_band_gap_of_the_insulating_spin_eV": 5.45, "list_of_orders": [{"order": "parallel spins", "energy_meV_per_magnetic_atom": 0}, {"order": "no moments", "energy_meV_per_magnetic_atom": 2.8}]}, "structure": {"cell": {"a": 8.957, "c": 22.931}, "sites": [["Zr", "12c", 0, 0, 0.1412], ["P", "18e", 0.2811, 0, 0.25], ["O", "36f", 0.0296, 0.1981, 0.1964], ["O", "36f", 0.0327, 0.2076, 0.9071]], "relaxed_in": "r²SCAN", "starting_structure": "a calculated one from the Materials Project"}, "ground_state": {"method": "r²SCAN", "program": "dft", "energy_above_hull_meV_per_atom": 61}, "notes_on_the_results": {"notes": ["By their coarse meshes of k-points, the list's energies can be several meV off.", "The polarisation is averaged over about 0.1 eV, and is negative since it favours the minority spin.", "The magnetic order is undecided, since the lowest states are too close to rank with confidence. One of them has no moments, and the values are for another.", "This is the lowest state found from nine collinear starts. The list's distances and energies, per O, are from rougher runs with fewer k-points, on the structure relaxed from parallel spins. With the full k-points, and relaxed only where that promised a gain, the best other state lies 2.8 meV per O higher.", "The ground state's Fermi level lies about 0.1 eV below a gap of about 5.2 eV, with 2 holes between them for every 34 atoms. It is a half-metal, with its gap in the majority spin. The crystal's carriers and moments are those of holes in its anions' p bands. A functional without exact exchange spreads such holes too far, and so can a hybrid on the same symmetric structure. A real crystal would probably trap them, on single anions or in bonds between two, and not be a magnetic metal."]}}